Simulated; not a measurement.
{"formula": "BaPtS2", "space_group": "Cmcm", "property": "band gap under pressure", "method": {"name": "r²SCAN+rVV10, from cells of slightly less and more volume with the shape and atoms relaxed, at 0 K", "program": "dft", "known_error": "In our tests of r²SCAN on nine mostly stiff crystals without moments, the gap's dE/d ln V was on average 1.0 eV from the measured one and its dE/dP 7 meV per GPa, though a soft crystal's error per GPa can be many times that."}, "notes": ["The slopes leave out spin–orbit coupling, which can change them."], "caution": "The crystal's structure or ground state is in some doubt; see the notes after the results.", "structure": {"cell": {"a": 6.713, "b": 10.636, "c": 5.701}, "sites": [["Ba", "4c", 0, 0.3483, 0.25], ["Pt", "4a", 0, 0, 0], ["S", "8g", 0.238, 0.095, 0.25]], "relaxed_in": "r²SCAN+rVV10", "starting_structure": "a calculated one from the Alexandria database"}, "values": {"gap_slope_with_pressure_meV_per_GPa": -135, "gap_slope_with_log_volume_eV": 6.25, "least_direct_gap_slope_with_log_volume_eV": 6.25, "hydrostatic_bulk_modulus_GPa": 46.4}, "ground_state": {"method": "r²SCAN+rVV10", "program": "dft", "energy_above_hull_meV_per_atom": 77, "band_gap_eV": 0.17, "band_gap_with_spin_orbit_eV": 0.21, "magnetic_order": "none"}, "notes_on_the_results": {"notes": ["With 1% less and more volume (steps of 0.01 in ln V), and the shape and atoms relaxed, the pressure changes by +0.48 and −0.45 GPa, which is a bulk modulus of 46.4 GPa. Each 1% of volume changes a by 0.32%, b by 0.23% and c by 0.44%.", "The r²SCAN+rVV10 gap changes by −62 meV when squeezed and by +63 meV when stretched, so dE/d ln V is 6.25 eV and dE/dP is −134.6 meV per GPa.", "The gap stays direct, so the least direct gap has nearly the same slope.", "The remaining notes are on the crystal's structure and ground state.", "In r²SCAN+rVV10, a gap as narrow as this crystal's is often half the real one, or less."]}, "run_times": {"this_property": ["r²SCAN+rVV10 relaxation in a fixed cell, 6 runs (8 atoms, 192 k-points): from 7 s (1 step) to 12 s (4 steps) on 16 vCPUs (AMD EPYC), summing to 53 s.", "r²SCAN+rVV10 single point with band energies, 3 runs (8 atoms, 120 k-points, bands at 108 k-points): 7 to 9 s each on 16 vCPUs (AMD EPYC), summing to 23 s.", "Together these used 20 vCPU-minutes."]}}